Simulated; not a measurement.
{"formula": "Sn4AsTe3", "space_group": "P4/mmm", "property": "Mössbauer parameters", "of": {"nucleus": "119Sn"}, "method": {"name": "r²SCAN+rVV10", "program": "dft", "known_error": "In our tests its isomer shifts missed 27 measured ones by 0.12 mm/s on average, and its splittings were typically a quarter off, and too large for tin(II)."}, "notes": ["The parameters are for atoms at rest. Velocities are for the γ ray of 23.87 keV. The splitting has the sign of eQVzz, for the excited level's tabulated quadrupole moment Q of −132 mb (Stone, IAEA, INDC(NDS)-0833, 2021). A site's number counts its element's sites in the structure's order.", "The isomer shift is against CaSnO₃ or SnO₂, from the density at the nucleus by a straight line that is fitted to the measured shifts of 27 sites. How well it ranks similar crystals hasn't been tested.", "Spin–orbit coupling is left out, which can move the gradients at and beside Sn and Te. In our tests it moved some heavy elements' by next to nothing, and Bi's in Bi₂Se₃ by over half."], "values": {"sites": {"Sn1": {"isomer_shift_mm_per_s": 3.08, "quadrupole_splitting_mm_per_s": -0.42, "Vzz_1e21_V_per_m2": 5.05, "asymmetry": 0, "Vzz_axis": "along c (towards a neighbouring Te)"}, "Sn2": {"isomer_shift_mm_per_s": 3.23, "quadrupole_splitting_mm_per_s": -0.29, "Vzz_1e21_V_per_m2": 3.47, "asymmetry": 0, "Vzz_axis": "along c (towards a neighbouring Te)"}, "Sn3": {"isomer_shift_mm_per_s": 3.23, "quadrupole_splitting_mm_per_s": 0.24, "Vzz_1e21_V_per_m2": -2.94, "asymmetry": 0, "Vzz_axis": "along c (towards a neighbouring As)"}}, "mean_isomer_shift_mm_per_s": 3.19}, "structure": {"cell": {"a": 4.351, "c": 12.456}, "sites": [["Sn", "1a", 0, 0, 0], ["Sn", "1b", 0, 0, 0.5], ["Sn", "2h", 0.5, 0.5, 0.228], ["As", "1c", 0.5, 0.5, 0], ["Te", "1d", 0.5, 0.5, 0.5], ["Te", "2g", 0, 0, 0.2501]], "relaxed_in": "r²SCAN+rVV10", "starting_structure": "a calculated one from the Alexandria database"}, "ground_state": {"method": "r²SCAN+rVV10", "program": "dft", "energy_above_hull_meV_per_atom": 57, "magnetic_order": "none"}, "notes_on_the_results": {"notes": ["By Löwdin's projections, Sn1's valence shell holds 1.78 s and 1.98 p electrons, of which the p orbital along the axis of Vzz holds 0.63 electrons, and the two across it 0.68 each on average; Sn2's valence shell holds 1.80 s and 2.06 p electrons, of which the p orbital along the axis of Vzz holds 0.67 electrons, and the two across it 0.70 each on average; Sn3's valence shell holds 1.80 s and 2.04 p electrons, of which the p orbital along the axis of Vzz holds 0.69 electrons, and the two across it 0.67 each on average. These counts move charge from anions to cations, so they compare only between sites with like neighbours, and to about 0.03 electron. In our tests an imbalance of under 0.2 electron followed the gradient poorly. In a few test crystals an s electron was worth about +3.6 mm/s of shift, and a p electron −0.4."]}, "run_times": {"this_property": ["r²SCAN+rVV10 single point with electric field gradients, 2 runs (8 atoms): 10 s (1,800 k-points) and 10 s (864 k-points) on 16 vCPUs (AMD EPYC).", "r²SCAN+rVV10 single point (8 atoms, 384 k-points): 17 s on 4 vCPUs (AMD EPYC).", "Together these used 6.5 vCPU-minutes."]}}